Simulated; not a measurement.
{"material": "CuZn(110) on VN(001) (rock salt structure)", "family": "metal films on conducting carbides and nitrides", "design": {"metal": "CuZn(110)", "substrate": "VN(001)"}, "interface": "CuZn(110) on VN(001) (rock salt structure)", "metal_structure": "caesium chloride", "model": "A clean film on a clean face, at 0 K. It is strained to a common cell with at least six of its atoms to a layer, and never to a smaller one or a multiple of that, even where the two lattices match, so it usually meets the face at many different sites. The work of adhesion is the work to part them, or twice the metal's surface energy if that is less. The contact angle follows from it by the Young–Dupré equation.", "method": "r²SCAN+rVV10 with PAW at 450 eV, in the DFT code. The learned potential PET-MAD searched for the face's reconstruction and the film's placing, and DFT relaxed the lowest that it found, with the ceramic's lower half held and the film's outer layers rigid. There is no dipole correction. Each material's crystal and surface energy, and an insulator's band edges, were calculated once beforehand, and aren't among this design's timed runs.", "check_against_measurements": {"summary": "The work of adhesion was compared with published wetting, mostly read at second hand (Samsonov 1980, Xiao 1996, Nicholas 1998, Frage 2002, and others). Nearly all is of liquid drops, whose works were divided by 0.78, the median ratio of the liquids' measured tensions to the calculated surface energies. Only six pairs on these crystals were scored, too few for a verdict. Changes between Ag, Cu, Co and Ni on TiN were 0.89 J/m² off, against 1.68 for predicting none. The one change of substrate was 2.7 J/m² off, against a single doubtful angle for Co on ZrN, so the least change is supported only for a change of metal. On TiN and TiC, Ag, Cu, Co and Sn came out 0.5 to 1.2 J/m² too high. Pairs that reacted in the laboratory or were disputed were left out, though some are allowed here, such as Co on TiC. The angle was not scored, and the height is unchecked. Those six are all on the rock salt structure. Two that were found later, Cu on Mo₂C and Ag on Ti₂SnC, were missed by 0.1 and 0.2 J/m². The second was calculated to wet fully, so its value is just twice silver's surface energy. The other structures are unchecked, as are films of Sb, Bi and compounds.", "properties": {"work of adhesion": {"bar": "missed, with an error in a change of 1.30 J/m² where at most 0.45 was allowed, on 4 independent changes where 8 were needed", "least_change_taken_as_resolved": "1.5 J/m²"}}}, "warnings": ["The film is perfectly ordered, and none of its elements is let gather at a face. Its contact angle is only formal."], "caution": "Some of these results are doubtful; see the notes after them.", "work_of_adhesion_J_per_m2": 1.55, "work_to_part_J_per_m2": 1.55, "work_to_part_before_sides_relax_J_per_m2": 1.82, "work_to_part_by_PET_MAD_J_per_m2": 1.06, "given_back_as_sides_relax_J_per_m2": {"film": 0.13, "ceramic": 0.14}, "contact_angle_degrees": 92, "metal_surface_energy_J_per_m2": 1.61, "ceramic_surface_energy_mean_of_both_faces_J_per_m2": 1.33, "first_layer_above_highest_ceramic_atom_angstrom": 2.24, "first_layer_to_nearest_ceramic_atom": {"Cu–V": {"least_angstrom": 2.73, "mean_angstrom": 2.77, "film_atoms": 6, "film_atoms_near_the_least": 6, "near_means_within_angstrom": 0.35}, "Cu–N": {"least_angstrom": 2.08, "mean_angstrom": 2.53, "film_atoms": 6, "film_atoms_near_the_least": 3, "near_means_within_angstrom": 0.35}, "Zn–V": {"least_angstrom": 2.68, "mean_angstrom": 2.82, "film_atoms": 6, "film_atoms_near_the_least": 6, "near_means_within_angstrom": 0.35}, "Zn–N": {"least_angstrom": 2.18, "mean_angstrom": 2.63, "film_atoms": 6, "film_atoms_near_the_least": 1, "near_means_within_angstrom": 0.35}}, "in_the_top_angstrom_of_a_cell_of_the_bare_face": "1 N and 1 V", "area_angstrom2": 75.4, "film_principal_strains": [0.0562, -0.0042], "angle_as_laid_between_film_shortest_in_plane_bond_and_face_shortest_repeat_degrees": 16.7, "k_mesh": [3, 3, 1], "crystals": ["CuZn is indexed in Pm-3m, with a = 2.906 Å, as DFT relaxed it. It started from the Crystallography Open Database's entry 9008814, which PET-MAD relaxed first."], "structure_relaxed_by_PET_MAD": {"cell_angstrom": [[-8.682, 0.0, 0.0], [-2.894, -8.682, 0.0], [0.0, 0.0, 25.896]], "elements": ["V", "V", "V", "V", "V", "V", "V", "V", "V", "N", "N", "N", "N", "N", "N", "N", "N", "N", "V", "V", "V", "V", "V", "V", "V", "V", "V", "N", "N", "N", "N", "N", "N", "N", "N", "N", "V", "V", "V", "V", "V", "V", "V", "V", "V", "N", "N", "N", "N", "N", "N", "N", "N", "N", "V", "V", "V", "V", "V", "V", "V", "V", "V", "N", "N", "N", "N", "N", "N", "N", "N", "N", "Zn", "Zn", "Zn", "Zn", "Zn", "Zn", "Cu", "Cu", "Cu", "Cu", "Cu", "Cu", "Zn", "Zn", "Zn", "Zn", "Zn", "Zn", "Cu", "Cu", "Cu", "Cu", "Cu", "Cu", "Zn", "Zn", "Zn", "Zn", "Zn", "Zn", "Cu", "Cu", "Cu", "Cu", "Cu", "Cu", "Zn", "Zn", "Zn", "Zn", "Zn", "Zn", "Cu", "Cu", "Cu", "Cu", "Cu", "Cu"], "positions_angstrom": [[-7.221, -4.343, 5.735], [-7.221, -1.449, 5.735], [-4.327, -4.343, 5.735], [-4.327, -1.449, 5.735], [-7.221, -7.237, 5.735], [-10.115, -4.343, 5.735], [-1.433, -1.449, 5.735], [-4.327, -7.237, 5.735], [-10.115, -7.237, 5.735], [-8.671, -2.895, 5.5], [-8.671, -0.001, 5.5], [-5.777, -2.895, 5.5], [-5.777, -0.001, 5.5], [-8.671, -5.789, 5.5], [-2.883, -2.895, 5.5], [-2.883, -0.001, 5.5], [-5.777, -5.789, 5.5], [-2.883, -5.789, 5.5], [-8.682, -5.788, 7.63], [-8.682, -2.894, 7.63], [-5.788, -5.788, 7.63], [-5.788, -2.894, 7.63], [-5.788, 0.0, 7.63], [-2.894, -5.788, 7.63], [-2.894, -2.894, 7.63], [-2.894, 0.0, 7.63], [0.0, 0.0, 7.63], [-7.235, -4.341, 7.63], [-7.235, -1.447, 7.63], [-4.341, -4.341, 7.63], [-4.341, -1.447, 7.63], [-7.235, -7.235, 7.63], [-1.447, -4.341, 7.63], [-1.447, -1.447, 7.63], [-4.341, -7.235, 7.63], [-10.129, -7.235, 7.63], [-7.199, -4.247, 9.865], [-7.233, -1.569, 9.847], [-4.375, -4.376, 9.922], [-4.236, -1.385, 9.844], [-7.318, -7.271, 9.887], [-1.422, -4.401, 9.904], [-1.534, -1.401, 9.851], [-4.311, -7.187, 9.903], [-10.101, -7.198, 9.895], [-8.731, -2.89, 9.71], [0.014, -0.003, 9.713], [-5.721, -2.87, 9.718], [-5.821, -0.031, 9.694], [-8.648, -5.764, 9.715], [-2.887, -2.919, 9.721], [-2.881, 0.078, 9.705], [-5.818, -5.786, 9.718], [-2.887, -5.773, 9.714], [-8.753, -5.889, 11.727], [-8.593, -2.98, 11.704], [-5.75, -5.704, 11.723], [-5.871, -2.98, 11.728], [-8.658, -8.655, 11.689], [-2.906, -5.829, 11.736], [-2.902, -2.72, 11.725], [-5.754, -8.7, 11.718], [-11.676, -8.621, 11.696], [-7.257, -4.402, 11.867], [-7.255, -1.467, 11.763], [-4.306, -4.292, 11.914], [-4.366, -1.424, 11.812], [-7.224, -7.236, 11.849], [-10.137, -4.352, 11.816], [-1.415, -1.443, 11.822], [-4.382, -7.202, 11.945], [-10.159, -7.285, 11.917], [-11.301, -5.681, 14.465], [-7.297, -7.488, 14.157], [-11.966, -9.21, 14.407], [-8.462, -9.999, 14.235], [-13.109, -11.851, 14.322], [-6.262, -4.866, 14.372], [-4.1, -3.583, 14.094], [-8.76, -5.339, 14.538], [-4.674, -7.12, 14.052], [-9.915, -7.716, 14.006], [-5.876, -9.697, 14.425], [-10.627, -11.374, 14.4], [-4.412, -5.312, 16.284], [-9.207, -6.945, 16.328], [-5.279, -8.2, 16.301], [-10.138, -9.637, 16.294], [-6.267, -11.242, 16.324], [-8.138, -3.927, 16.436], [-10.519, -4.646, 16.462], [-6.848, -6.169, 16.37], [-11.612, -7.469, 16.25], [-7.626, -9.022, 16.373], [-12.564, -10.459, 16.411], [-8.679, -11.756, 16.145], [-11.104, -6.094, 18.34], [-7.245, -7.541, 18.34], [-12.068, -8.988, 18.34], [-8.21, -10.435, 18.34], [-13.033, -11.882, 18.34], [-6.28, -4.647, 18.34], [-3.869, -3.924, 18.34], [-8.692, -5.371, 18.34], [-4.834, -6.818, 18.34], [-9.657, -8.265, 18.34], [-5.798, -9.712, 18.34], [-10.622, -11.159, 18.34], [-4.351, -5.371, 20.396], [-9.174, -6.818, 20.396], [-5.316, -8.265, 20.396], [-10.139, -9.712, 20.396], [-6.28, -11.159, 20.396], [-8.21, -3.924, 20.396], [-10.622, -4.647, 20.396], [-6.763, -6.094, 20.396], [-11.586, -7.541, 20.396], [-7.728, -8.988, 20.396], [-12.551, -10.435, 20.396], [-8.692, -11.882, 20.396]]}, "structure_relaxed_by_DFT": {"cell_angstrom": [[-8.682, 0.0, 0.0], [-2.894, -8.682, 0.0], [0.0, 0.0, 25.896]], "elements": ["V", "V", "V", "V", "V", "V", "V", "V", "V", "N", "N", "N", "N", "N", "N", "N", "N", "N", "V", "V", "V", "V", "V", "V", "V", "V", "V", "N", "N", "N", "N", "N", "N", "N", "N", "N", "V", "V", "V", "V", "V", "V", "V", "V", "V", "N", "N", "N", "N", "N", "N", "N", "N", "N", "V", "V", "V", "V", "V", "V", "V", "V", "V", "N", "N", "N", "N", "N", "N", "N", "N", "N", "Zn", "Zn", "Zn", "Zn", "Zn", "Zn", "Cu", "Cu", "Cu", "Cu", "Cu", "Cu", "Zn", "Zn", "Zn", "Zn", "Zn", "Zn", "Cu", "Cu", "Cu", "Cu", "Cu", "Cu", "Zn", "Zn", "Zn", "Zn", "Zn", "Zn", "Cu", "Cu", "Cu", "Cu", "Cu", "Cu", "Zn", "Zn", "Zn", "Zn", "Zn", "Zn", "Cu", "Cu", "Cu", "Cu", "Cu", "Cu"], "positions_angstrom": [[-7.221, -4.343, 5.735], [-7.221, -1.449, 5.735], [-4.327, -4.343, 5.735], [-4.327, -1.449, 5.735], [-7.221, -7.237, 5.735], [-10.115, -4.343, 5.735], [-1.433, -1.449, 5.735], [-4.327, -7.237, 5.735], [-10.115, -7.237, 5.735], [-8.671, -2.895, 5.5], [-8.671, -0.001, 5.5], [-5.777, -2.895, 5.5], [-5.777, -0.001, 5.5], [-8.671, -5.789, 5.5], [-2.883, -2.895, 5.5], [-2.883, -0.001, 5.5], [-5.777, -5.789, 5.5], [-2.883, -5.789, 5.5], [-8.682, -5.788, 7.63], [-8.682, -2.894, 7.63], [-5.788, -5.788, 7.63], [-5.788, -2.894, 7.63], [-5.788, 0.0, 7.63], [-2.894, -5.788, 7.63], [-2.894, -2.894, 7.63], [-2.894, 0.0, 7.63], [0.0, 0.0, 7.63], [-7.235, -4.341, 7.63], [-7.235, -1.447, 7.63], [-4.341, -4.341, 7.63], [-4.341, -1.447, 7.63], [-7.235, -7.235, 7.63], [-1.447, -4.341, 7.63], [-1.447, -1.447, 7.63], [-4.341, -7.235, 7.63], [-10.129, -7.235, 7.63], [-7.168, -4.24, 9.818], [-7.222, -1.557, 9.756], [-4.393, -4.329, 9.839], [-4.241, -1.375, 9.783], [-7.298, -7.256, 9.845], [-1.426, -4.452, 9.8], [-1.497, -1.397, 9.764], [-4.302, -7.261, 9.846], [-10.128, -7.152, 9.83], [-8.728, -2.904, 9.699], [0.042, -0.01, 9.693], [-5.706, -2.843, 9.696], [-5.819, -0.007, 9.687], [-8.622, -5.766, 9.707], [-2.877, -2.912, 9.712], [-2.885, 0.078, 9.705], [-5.799, -5.796, 9.718], [-2.938, -5.774, 9.701], [-8.827, -5.916, 11.701], [-8.558, -3.001, 11.683], [-5.767, -5.651, 11.682], [-5.869, -3.003, 11.682], [-8.633, -8.79, 11.651], [-2.872, -5.824, 11.682], [-2.895, -2.685, 11.687], [-5.772, -8.693, 11.695], [-11.657, -8.577, 11.657], [-7.277, -4.435, 11.85], [-7.255, -1.477, 11.726], [-4.28, -4.298, 11.884], [-4.372, -1.457, 11.808], [-7.253, -7.249, 11.865], [-10.145, -4.329, 11.77], [-1.384, -1.426, 11.757], [-4.405, -7.172, 11.923], [-10.15, -7.33, 11.905], [-11.166, -5.871, 14.33], [-7.287, -7.524, 14.024], [-12.057, -9.173, 14.269], [-8.343, -10.217, 14.131], [-13.073, -11.91, 14.147], [-6.329, -4.761, 14.229], [-4.021, -3.818, 13.935], [-8.744, -5.384, 14.389], [-4.724, -6.988, 13.975], [-9.839, -7.996, 13.987], [-5.84, -9.741, 14.272], [-10.635, -11.297, 14.263], [-4.391, -5.352, 16.072], [-9.212, -6.933, 16.181], [-5.281, -8.236, 16.127], [-10.141, -9.648, 16.102], [-6.304, -11.265, 16.117], [-8.156, -3.945, 16.243], [-10.549, -4.633, 16.263], [-6.824, -6.184, 16.161], [-11.613, -7.517, 16.131], [-7.64, -9.017, 16.167], [-12.586, -10.491, 16.216], [-8.702, -11.816, 16.065], [-11.107, -6.112, 18.134], [-7.249, -7.558, 18.134], [-12.072, -9.006, 18.134], [-8.213, -10.452, 18.134], [-13.037, -11.9, 18.134], [-6.284, -4.664, 18.134], [-3.872, -3.941, 18.134], [-8.696, -5.388, 18.134], [-4.837, -6.835, 18.134], [-9.66, -8.282, 18.134], [-5.802, -9.729, 18.134], [-10.625, -11.176, 18.134], [-4.355, -5.388, 20.189], [-9.178, -6.835, 20.189], [-5.319, -8.282, 20.189], [-10.143, -9.729, 20.189], [-6.284, -11.176, 20.189], [-8.213, -3.941, 20.189], [-10.625, -4.664, 20.189], [-6.766, -6.111, 20.189], [-11.59, -7.558, 20.189], [-7.731, -9.005, 20.189], [-12.554, -10.452, 20.189], [-8.696, -11.899, 20.189]]}, "notes_on_the_results": {"known_limit": "The work to part is the strained film's, while the metal's surface energy is the unstrained one. The contact angle, the cap on the work of adhesion and any interface energy therefore mix the two, and may be biased where the strain changes the film's area by over 5%, as it does in this cell. The size of that bias wasn't calculated. "}, "run_times": ["search of a film's placings with PET-MAD (120 atoms): 80 s on 16 vCPUs (Intel Xeon).", "r²SCAN+rVV10 relaxation of a slab, 5 runs (48 to 120 atoms): 103 to 1,053 s each on 16 vCPUs (AMD EPYC, Intel Xeon)."]}